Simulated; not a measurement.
{"formula": "Cs2KLuSb2", "space_group": "Ibam", "property": "electric field gradients and quadrupole couplings", "method": {"name": "r²SCAN+rVV10", "program": "dft", "known_error": "In our tests on 74 crystals, 83 quadrupole couplings of various elements lay typically 10% from the measured ones, and within 25% four times in five, though small ones can be far off."}, "notes": ["The gradients are for atoms at rest. Vzz is the tensor's principal value of largest size. A coupling is the size of eQVzz/h, for the isotope's tabulated quadrupole moment Q (Stone, IAEA, INDC(NDS)-0833, 2021).", "Spin–orbit coupling is left out, which can move the gradients at and beside Lu and Sb. In our tests it moved some heavy elements' by next to nothing, and Bi's in Bi₂Se₃ by over half.", "The remaining notes are on the crystal's structure and ground state.", "The gap in r²SCAN+rVV10 is typically 20 to 30% too narrow, by our tests."], "caution": "Some of these results are doubtful; see the notes after them.", "values": {"sites": {"Cs": {"Vzz_1e21_V_per_m2": 4.42, "asymmetry": 0.85, "isotope": "133Cs", "quadrupole_coupling_size_MHz": 0.367, "highest_NQR_line_MHz": 0.072}, "K": {"Vzz_1e21_V_per_m2": -2.77, "asymmetry": 0.32, "isotope": "39K", "quadrupole_coupling_size_MHz": 4.04, "highest_NQR_line_MHz": 2.06}, "Lu": {"Vzz_1e21_V_per_m2": -9.61, "asymmetry": 0.01, "isotope": "175Lu", "quadrupole_coupling_size_MHz": 811, "highest_NQR_line_MHz": 174}, "Sb": {"Vzz_1e21_V_per_m2": 5.92, "asymmetry": 0.29, "Vzz_axis": "at 83° to its shortest bond (to Lu)", "isotope": "121Sb", "quadrupole_coupling_size_MHz": 77.7, "highest_NQR_line_MHz": 22.9}}}, "structure": {"cell": {"a": 8.024, "b": 17.225, "c": 7.553}, "sites": [["Cs", "8j", 0.2283, 0.1795, 0], ["K", "4a", 0, 0, 0.25], ["Lu", "4b", 0.5, 0, 0.25], ["Sb", "8j", 0.2002, 0.4034, 0]], "relaxed_in": "r²SCAN+rVV10", "starting_structure": "a guess, made by putting other elements into another crystal's structure, and relaxing or resizing it with learned potentials"}, "ground_state": {"method": "r²SCAN+rVV10", "program": "dft", "energy_above_hull_meV_per_atom": 0, "magnetic_order": "none"}, "notes_on_the_results": {"notes": ["By Löwdin's projections, Sb's p orbital along the axis of Vzz holds 1.38 electrons, and the two across it 1.40 each on average. These counts move charge from anions to cations, so they compare only between sites with like neighbours, and to about 0.03 electron. In our tests an imbalance of under 0.2 electron followed the gradient poorly.", "Where the asymmetry is near 1, Vzz's sign and axis say little."]}, "run_times": {"this_property": ["r²SCAN+rVV10 single point with electric field gradients (12 atoms, 75 k-points): 63 s on 4 vCPUs (Intel Xeon).", "r²SCAN+rVV10 single point (12 atoms, 75 k-points): 73 s on 4 vCPUs (Intel Xeon).", "Together these used 9.1 vCPU-minutes."]}}